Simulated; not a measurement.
{"fragment": "SiH3N(C(CH3)(NCH3))(CH3)", "formula": "SiC4H12N2", "face": "Ru(10-15)", "about": "Part of a network of reactions for the thermal atomic layer deposition of Ru on itself. The slab was cut from the crystal at rev-vdW-DF2's lattice (a = 2.711, c = 4.276 Å), and is 7.2 Å thick, with its lowest 50% of atoms held. It has narrow (0001) terraces, between steps of both close-packed sorts. In rev-vdW-DF2's tests of this slab with Cl, CO and an adatom, a finer k-mesh than the energies' moved an energy of adsorption by up to 0.01 eV (0.6%), a wider cell (where the site was the same) by 0.01 eV (0.6%), and more held layers by 0.13 eV (7.0%), where the percentages are of those energies' mean size.", "method": "Plane-wave PAW DFT. rev-vdW-DF2 made the structures and vibrations, from starts that learned potentials proposed, and r²SCAN+rVV10, optB88-vdW and RPBE are single points on those structures. optB88-vdW is close kin to rev-vdW-DF2, so their agreement shows little, and RPBE has no dispersion, so it binds large fragments too weakly. A star marks what is adsorbed. Each fragment is alone in its cell on a clean face, where a film that grows is crowded and rough. Energies are electronic, with no zero-point energy unless they say so. The slab is Ru80, with its lowest 40 atoms held, in a cell of 1.35 nm² by 25 Å, with a dipole correction. Its k-mesh is 2×2 shifted for structures and 3×3 for energies, which are extrapolated from a Gaussian smearing of 0.2 eV. Each energy had a search for lower electronic states. rev-vdW-DF2's also tested for a magnet, and the other methods have spin only where it found one. Free molecules and solids were relaxed in rev-vdW-DF2 too, in cells and meshes of their own, and each method has one cutoff for them and the slab. Atoms count as bonded within 1.22 times the sum of their covalent radii plus 0.1 Å, and hollows of different stacking aren't told apart. Wavenumbers are with the slab held still, so by the reduced mass the stretch of a bond to one of its atoms is too low, by up to about half where that atom is much the lighter.", "search": "The learned potential PET-MAD relaxed 112 starts, which were made by bringing the free molecule down onto the face, and as that could put its centre on the slab, 72 more that were docked. It then tried 96 changes to the lowest. Another learned potential relaxed 144 more starts. DFT relaxed 1 of the proposed structures.", "known_errors": ["Against 9 binding energies of H, O and small molecules on Ru, Rh and Ir, derived from measurements, the mean absolute error was 0.33 eV (29% of the mean size) in rev-vdW-DF2, 0.49 (43%) in r²SCAN+rVV10, 0.33 (29%) in optB88-vdW and 0.29 (25%) in RPBE. In rev-vdW-DF2, all of them were too strong. RPBE's error is mostly that of NH₃ and two alkanes, which it binds too weakly or not at all. In rev-vdW-DF2, 7 differences between them of over 0.2 eV (0.61 on average) were 25% off, and 100% had the right sign. So rev-vdW-DF2 missed our pass mark (0.2 eV and 25%, with differences under 50% off and 85% right in sign). Trends between faces are barely tested. No measured case had a halogen, a precursor or a large ligand, or was on Mo or a compound.", "A random 75 early fragments were searched again, about three times as hard and from another seed. In rev-vdW-DF2 that found a state over 0.1 eV lower (3% of a mean formation energy) in 6 of them, by at most 0.8 eV. The larger ones among them had had about 50 to 65 starts on PET-MAD, where later ones have 112."], "first_starts_that_became_something_else_on_PET-MAD": {"SiH2N(C(CH3)(NCH3))(CH3)* + H*": 53, "[CH3][N]1[SiH]2[N]([CH3])[C]12[CH3]* + 2 H*": 15, "SiHN(C(CH3)(NCH3))(CH3)* + 2 H*": 11, "[CH3][N]1[SiH2]2[N]([CH3])[C]12[CH3]* + H*": 6, "others": 16}, "adsorption_energy_eV": {"reaction": "SiH3N(C(CH3)(NCH3))(CH3)(g) → SiH3N(C(CH3)(NCH3))(CH3)*", "rev-vdW-DF2": -4.7, "r²SCAN+rVV10": -5.27, "optB88-vdW": -4.36, "RPBE": -2.49, "range": "2.78 eV, 66% of their mean size (0.91 eV without RPBE)", "signs": "agree"}, "formation_energy_eV": {"reaction": "4 CH4(g) + 2 NH3(g) + SiH4(g) → SiH3N(C(CH3)(NCH3))(CH3)* + 7 H2(g)", "rev-vdW-DF2": -0.43, "r²SCAN+rVV10": -0.4, "optB88-vdW": -0.18, "RPBE": 2.78, "range": "3.21 eV, 339% of their mean size (0.25 eV without RPBE)", "signs": "differ, but only by RPBE's"}, "desorption": {"about": "Whole, by detailed balance with an ideal gas, assuming that every collision sticks with no barrier, on 15 sites a nm². It may react sooner. The adsorbate's atoms vibrate harmonically on a rigid slab, with imaginary modes and those under 50 cm⁻¹ raised to that, which understates the entropy of what is loosely bound.", "°C": [200, 300, 400], "rev-vdW-DF2_zero_point_change_on_adsorbing_eV": -0.06, "free_energy_of_adsorption_at_10_Pa_eV": {"rev-vdW-DF2": [-3.11, -2.77, -2.42], "r²SCAN+rVV10": [-3.69, -3.34, -3.0], "optB88-vdW": [-2.78, -2.43, -2.09], "RPBE": [-0.91, -0.56, -0.22]}, "log10_rate_constant_per_s": {"rev-vdW-DF2": [-29.3, -20.5, -14.3], "r²SCAN+rVV10": [-35.4, -25.5, -18.6], "optB88-vdW": [-25.7, -17.5, -11.8], "RPBE": [-5.8, -1.1, 2.2], "range": [29.6, 24.4, 20.8], "range_without_RPBE": [9.7, 8.0, 6.8]}}, "in_rev-vdW-DF2": {"bonded": "N to 2 Ru; C to 1 Ru; N to 1 Ru; Si to 5 Ru; H to 1 Ru (×3)", "bonds_to_the_slab_Å": {"N5–Ru(s)": [2.09, 2.14], "C6–Ru(s)": [2.12], "N11–Ru(s)": [2.25], "Si16–Ru(s)": [2.38, 2.58, 2.62, 2.64, 2.66], "H17–Ru(s)": [1.86], "H18–Ru(s)": [1.69], "H19–Ru(s)": [1.72]}, "own_bonds_Å": {"C1–N5": 1.47, "N5–C6": 1.41, "C6–C7": 1.51, "C6–N11": 1.48, "N11–C12": 1.48, "N11–Si16": 1.87, "Si16–H17": 1.67, "Si16–H18": 1.83, "Si16–H19": 1.77}, "bader_charge_e": -0.43, "bader_charges_e": {"C1": 0.32, "N5": -1.02, "C6": 0.53, "C7": 0.03, "N11": -1.27, "C12": 0.28, "Si16": 1.82}, "work_function_eV": {"clean": 4.87, "with_it": 4.17}, "d_band_centre_of_the_bonded_atoms_when_clean_eV": -1.44, "largest_move_of_a_slab_atom_Å": 0.11, "wavenumbers_cm-1": "109 121 135 154 167 186 208 214 221 259 293 307 328 354 399 427 506 507 570 636 643 657 723 751 878 908 984 992 1015 1033 1073 1087 1097 1132 1153 1238 1309 1350 1377 1392 1414 1419 1425 1427 1431 1445 1607 1696 2909 2912 2916 2986 2986 2997 3020 3023 3031", "structure_Å": "C1 0.00 0.00 2.55; H2 0.35 0.53 3.46; H3 -0.88 0.52 2.15; H4 -0.31 -1.02 2.83; N5 1.06 0.01 1.53; C6 2.22 -0.78 1.69; C7 2.32 -1.69 2.90; H8 2.44 -1.11 3.83; H9 3.19 -2.35 2.79; H10 1.43 -2.32 3.01; N11 3.47 -0.08 1.34; C12 3.69 1.11 2.20; H13 4.52 1.70 1.82; H14 2.78 1.73 2.19; H15 3.91 0.80 3.24; Si16 4.92 -1.03 0.64; H17 5.94 -2.09 1.43; H18 3.90 -2.55 0.77; H19 5.85 0.28 1.37; Ru(s) 0.87 1.29 -0.11; Ru(s) 1.22 -1.39 -0.07; Ru(s) 3.15 0.23 -0.86; Ru(s) 5.56 -0.92 -1.65; Ru(s) 3.47 -2.55 -0.87; Ru(s) 6.94 0.60 0.07; Ru(s) 7.24 -2.14 0.10"}, "run_times": ["a search for a fragment's poses with the learned potential PET-MAD (99 atoms): 2,473 s on 16 vCPUs (Intel Xeon).", "relaxations with a learned potential, and not DFT (99 atoms): 47 s on one shared H100.", "rev-vdW-DF2 relaxation of a slab, 2 runs (80 to 99 atoms): 45 to 138 s each on 16 vCPUs (AMD EPYC).", "rev-vdW-DF2 single point on a slab, with a search for lower electronic states, 3 runs (80 to 99 atoms): 31 to 424 s each on 16 vCPUs (AMD EPYC).", "r²SCAN+rVV10 single point on a slab, with a search for lower electronic states, 2 runs (80 to 99 atoms): 170 to 588 s each on 16 vCPUs (AMD EPYC, Intel Xeon).", "optB88-vdW single point on a slab, with a search for lower electronic states, 2 runs (80 to 99 atoms): 45 to 241 s each on 16 vCPUs (AMD EPYC, Intel Xeon).", "RPBE single point on a slab, with a search for lower electronic states, 2 runs (80 to 99 atoms): 39 to 68 s each on 16 vCPUs (AMD EPYC).", "rev-vdW-DF2 force constants of an adsorbate by finite differences in the DFT code, 4 runs (99 atoms): 602 to 998 s each on 16 vCPUs (AMD EPYC, Intel Xeon)."]}